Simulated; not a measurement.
{"film": "amorphous In–Zn oxide (In:Zn = 1:3)", "defect": "an oxygen vacancy", "method": "Plane-wave PAW DFT in VASP 6.6.1, with the potentials In_d, Ga_d_GW, Zn, O and H, at 450 eV, in a periodic amorphous cell of about 72 metal atoms, made self-consistent at the one k-point (¼, ¼, ¼). Each run begins with a rough one in PBEsol, which in a charged cell gives a BRMIX warning, as it starts from neutral atoms. Every run is a single point at a structure that r²SCAN relaxed in our DFT code, in a cell that a learned potential had quenched. A defect's structure is a minimum from a search about one site. It needn't be the lowest there, nor its charge the stable one. The cell has one defect for about 100 O, and a uniform background cancels any charge. Its O are matched to the perfect film's by the least movement, which also names any vacant site, and a distance from the defect is from the nearest of that site and its H. The O K edge is the absorption of X-rays by one O's 1s electron, in the dipole approximation, as the mean of three polarisations. The cell is made self-consistent, without spin, with a whole 1s electron or half of one taken from that O and from the cell, in the meta-GGA r²SCAN or LAK. With that density held, the empty levels are found at four special k-points. A line's energy is its level, plus the cost in total energy of the whole hole in the same functional, plus one constant for each method, which puts crystalline ZnO's highest peak at 537.6 eV, the median of seven published spectra, which span 1.1 eV. Lines are Gaussians, 1 eV wide at half height, and there are no vibrations or excitations of a second electron. Everything is for 528 to 548 eV. The edge is where the cross-section first reaches 0.25 Mb, the mean energy is weighted by it, and a peak is a maximum that stands out by 3% of the highest. An initial-state shift is the depth of r²SCAN's 1s level with no hole, less the mean in the perfect cell. For that, the levels of the half of the atoms that lie furthest from the defect are aligned with the perfect cell's. The O is the hydroxyl's, or at a vacancy the one within 4 Å whose level the vacancy changes most, up or down. It's compared with the O at the same site of the perfect film. A film's spectrum would be the mean over all its O. The initial-state shifts aren't corrected for the charged defect's periodic images or background. In, Ga and Zn count as bonded to O within 2.65, 2.35 and 2.5 Å, and to H within 2.45, 2.2 and 2.25, and H to O within 1.3.", "film's_making": "The film is modelled by 7 cubic, periodic and stoichiometric cells of 153 atoms, with no surface and no hydrogen of their own. A learned potential cooled each from a melt, at 30 K/ps from 1,900 to 700 K, at no pressure. Most compositions were cooled more slowly, but those like this one then tend to crystallise. 3 more of this film's cells were dropped for beginning to crystallise. r²SCAN relaxed the cells to zero pressure, though a cube keeps a shear stress of about 1 GPa, and aged them: it put a vacancy (neutral, and +2) or a proton at each O, or a hydride beside each metal atom, relaxed, undid that and relaxed again, and kept any form that was over 0.04 eV lower with no O–O or metal–metal bond. A wider search can still find lower ones. A sputtered or ALD film isn't made so, and its structure may differ.", "known_errors": "At three sites in r²SCAN with a whole hole, a 3×3×3 mesh in place of the four k-points changed the cross-section by 1% on average, and moved the edge and peaks by at most 0.1 eV, though a faint peak can come or go. No larger cell was tried, and no second code has repeated a spectrum.", "lab_check": "Six measured peaks of crystalline β-Ga₂O₃, In₂O₃ and Mg(OH)₂ were compared with our nearest ones. On the scale that we had fixed beforehand, from the highest peaks of ZnO and MgO, r²SCAN's with a whole hole were 1.0 eV off on average, or 30% of the peaks' spacing, which misses our bar of 15%. That matched different peaks of MgO, so after seeing the spectra we set the scale here on ZnO alone. On it the miss is 0.5 eV (15%) with a whole hole in either functional, which is no fresh test. Half a hole does as well on the oxides, but gives no separate first peak in the hydroxide. The heights weren't checked, and we found no measured spectrum of a film like these or of a defect.", "series": "O K edges: oxygen vacancies in amorphous In–Zn oxide (In:Zn = 1:3)", "cell": {"name": "cell 3, site 77", "atoms_with_no_defect": "In18 Zn54 O81", "side_Å": 12.39, "film's_density_g/cm³": 6.03}, "charge": "+2", "metals_about_the_vacant_site_in_the_perfect_film": "In2Zn2", "atoms_within_4_Å_of_the_defect_or_described_below,_by_their_numbers_in_this_cell,_xyz_in_Å": "the vacant site: 0.00 0.00 0.00; Zn 52: -0.50 -0.35 1.72; O 141: -1.62 0.95 0.60; O 138: 1.02 0.14 -1.98; Zn 36: -2.32 -0.77 -0.15; In 4: 1.80 -1.54 -0.99; Zn 39: -0.69 2.55 -0.09; In 0: 1.98 1.46 0.99; O 75: 2.65 -0.55 0.63; O 78: 0.79 0.81 2.58; O 106: 0.38 -2.05 2.11; Zn 46: -0.66 0.14 -2.92; O 132: 0.27 -2.91 -0.99; O 123: -2.04 -1.02 -2.10; Zn 22: -0.44 -3.24 0.86; O 150: -2.22 -2.68 0.24; O 73: 0.29 3.07 -1.67; O 87: 0.87 3.22 1.08; O 91: -1.84 -0.60 3.23; O 82: 2.87 2.42 -0.64; In 14: 2.08 1.91 -2.56", "about_this_form": ["A wider search in r²SCAN has since found a lower form at this site and charge."], "O": "atom 141", "is": "the most changed O within 4 Å", "neighbours_(and_how_many_O_each_metal_has)": "Zn at 1.97 Å (4 O), Zn at 2.00 Å (4 O), Zn at 2.05 Å (4 O), Zn at 2.16 Å (4 O)", "from_the_defect_Å": 1.97, "in_the_perfect_film": "Zn at 1.92 Å (4 O), Zn at 2.04 Å (4 O), Zn at 2.06 Å (5 O), In at 2.20 Å (5 O)", "moved_from_there_Å": 1.01, "initial-state_shift_in_r²SCAN_eV": 0.81, "of_which_the_change_from_the_perfect_film_eV": 0.69, "absorption_in_the_perfect_film": {"cross-section_in_Mb_at_every_0.5_eV_from_528_eV": {"r²SCAN, whole hole": "0.00 0.00 0.00 0.00 0.00 0.02 0.07 0.16 0.34 0.58 0.77 0.93 1.08 1.08 0.96 0.84 0.74 0.72 0.67 0.62 0.54 0.44 0.39 0.37 0.39 0.45 0.51 0.49 0.47 0.48 0.48 0.46 0.44 0.44 0.48 0.49 0.43 0.40 0.42 0.45 0.46", "r²SCAN, half a hole": "0.00 0.00 0.00 0.00 0.02 0.06 0.13 0.25 0.42 0.56 0.69 0.90 1.04 1.07 1.11 1.07 1.01 0.93 0.85 0.79 0.65 0.53 0.49 0.48 0.51 0.57 0.59 0.57 0.58 0.58 0.53 0.49 0.49 0.54 0.57 0.53 0.48 0.48 0.51 0.53 0.51", "LAK, whole hole": "0.00 0.00 0.00 0.00 0.00 0.02 0.07 0.17 0.36 0.61 0.79 0.95 1.09 1.05 0.92 0.80 0.70 0.68 0.64 0.59 0.52 0.42 0.36 0.35 0.37 0.43 0.49 0.48 0.45 0.45 0.46 0.45 0.42 0.42 0.46 0.48 0.43 0.40 0.42 0.45 0.46"}, "peaks_in_eV_(and_Mb)": {"r²SCAN, whole hole": "534.2 (1.11), 541.1 (0.51), 545.3 (0.49)", "r²SCAN, half a hole": "535.0 (1.11), 540.8 (0.59), 545.0 (0.57)", "LAK, whole hole": "534.1 (1.10), 541.1 (0.49), 545.4 (0.48)"}, "edge_eV": {"r²SCAN, whole hole": 531.79, "r²SCAN, half a hole": 531.51, "LAK, whole hole": 531.75}, "mean_energy_eV": {"r²SCAN, whole hole": 538.73, "r²SCAN, half a hole": 538.82, "LAK, whole hole": 538.68}}, "absorption_with_the_defect": {"cross-section_in_Mb_at_every_0.5_eV_from_528_eV": {"r²SCAN, whole hole": "0.00 0.00 0.00 0.00 0.00 0.02 0.09 0.29 0.58 0.76 0.90 1.04 1.03 0.92 0.77 0.72 0.78 0.81 0.76 0.68 0.52 0.43 0.38 0.35 0.37 0.38 0.42 0.49 0.52 0.52 0.48 0.43 0.40 0.38 0.39 0.45 0.47 0.47 0.45 0.43 0.40", "r²SCAN, half a hole": "0.00 0.00 0.00 0.00 0.01 0.05 0.16 0.39 0.62 0.71 0.87 1.08 1.09 1.01 0.96 0.98 1.01 0.97 0.94 0.83 0.69 0.56 0.47 0.46 0.45 0.47 0.55 0.59 0.62 0.60 0.53 0.49 0.44 0.45 0.49 0.52 0.56 0.55 0.52 0.48 0.41", "LAK, whole hole": "0.00 0.00 0.00 0.00 0.00 0.03 0.12 0.34 0.62 0.78 0.92 1.02 0.98 0.87 0.72 0.67 0.74 0.79 0.74 0.66 0.50 0.41 0.36 0.34 0.37 0.38 0.40 0.47 0.50 0.49 0.46 0.41 0.39 0.37 0.38 0.43 0.46 0.46 0.45 0.43 0.40"}, "peaks_in_eV_(and_Mb)": {"r²SCAN, whole hole": "533.7 (1.05), 536.4 (0.81), 542.3 (0.52), 546.0 (0.47)", "r²SCAN, half a hole": "533.8 (1.11), 535.9 (1.01), 542.1 (0.62), 546.2 (0.56)", "LAK, whole hole": "533.5 (1.02), 536.4 (0.79), 542.2 (0.50), 546.5 (0.46)"}, "edge_eV": {"r²SCAN, whole hole": 531.43, "r²SCAN, half a hole": 531.22, "LAK, whole hole": 531.34}, "mean_energy_eV": {"r²SCAN, whole hole": 538.48, "r²SCAN, half a hole": 538.54, "LAK, whole hole": 538.42}}, "change_from_the_perfect_film_eV": {"edge": {"r²SCAN, whole hole": -0.36, "r²SCAN, half a hole": -0.29, "LAK, whole hole": -0.41}, "mean energy": {"r²SCAN, whole hole": -0.24, "r²SCAN, half a hole": -0.27, "LAK, whole hole": -0.26}}, "run_times": ["r²SCAN ground state, with core levels and field gradients, in VASP, 2 runs (152 to 153 atoms): 264 to 362 s each on 16 vCPUs (AMD EPYC).", "r²SCAN single point with a core hole, and its absorption at that density, in VASP, 2 runs (152 to 153 atoms): 1,050 to 1,157 s each on 16 vCPUs (AMD EPYC, Intel Xeon).", "r²SCAN single point with half a core hole, and its absorption at that density, in VASP, 2 runs (152 to 153 atoms): 1,335 to 1,396 s each on 16 vCPUs (AMD EPYC, Intel Xeon).", "LAK single point with a core hole, and its absorption at that density, in VASP, 2 runs (152 to 153 atoms): 1,565 to 1,825 s each on 16 vCPUs (AMD EPYC).", "LAK ground state, with core levels and field gradients, in VASP, 2 runs (152 to 153 atoms): 437 to 815 s each on 16 vCPUs (AMD EPYC, Intel Xeon)."]}